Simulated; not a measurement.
{"formula": "CaCoF4", "space_group": "I4/mcm", "property": "band gap and magnetic moments under pressure", "method": {"name": "r²SCAN+U (U = 2.3 eV on Co), from cells of slightly less and more volume with the shape and atoms relaxed, at 0 K", "program": "dft", "known_error": "In our tests of r²SCAN on nine mostly stiff crystals without moments, the gap's dE/d ln V was on average 1.0 eV from the measured one and its dE/dP 7 meV per GPa, though a soft crystal's error per GPa can be many times that, and those tests say nothing of a magnet's slopes."}, "notes": ["The remaining notes are on the crystal's structure and ground state.", "In our tests on five chlorides and bromides, the gap in r²SCAN with a U was up to 1.5 eV too narrow. We have tested no fluoride, whose gap may be several eV too narrow.", "r²SCAN+U can choose the wrong magnetic order, or give one to a crystal that really has none."], "caution": "Some of these results are doubtful; see the notes after them.", "values": {"gap_slope_with_pressure_meV_per_GPa": null, "gap_slope_with_log_volume_eV": null, "least_direct_gap_slope_with_log_volume_eV": null, "log_moment_slope_with_log_volume": 0.06, "hydrostatic_bulk_modulus_GPa": 70.6}, "structure": {"cell": {"a": 5.312, "c": 10.499}, "sites": [["Ca", "4a", 0, 0, 0.25], ["Co", "4d", 0, 0.5, 0], ["F", "16l", 0.2037, 0.7037, 0.1232]], "relaxed_in": "r²SCAN+U (U = 2.3 eV on Co)", "starting_structure": "a calculated one from the Alexandria database"}, "ground_state": {"method": "r²SCAN+U", "program": "dft", "energy_above_hull_meV_per_atom": 46, "band_gap_eV": 4.24, "magnetic_order": "antiferromagnetic"}, "notes_on_the_results": {"notes": ["With 2% less and more volume (steps of 0.02 in ln V), and the shape and atoms relaxed, in the same magnetic order, the pressure changes by +1.45 and −1.37 GPa, which is a bulk modulus of 70.6 GPa. Each 1% of volume changes a by 0.39% and c by 0.22%.", "The r²SCAN+U gap changes by +87 meV when squeezed and by −70 meV when stretched. Those make no single slope. The squeezed side alone gives a dE/d ln V of −4.35 eV and the stretched side −3.51, and neither counts as a result.", "The least direct gap changes by +88 meV when squeezed and by −71 meV when stretched. Those make no single slope. The squeezed side alone gives a dE/d ln V of −4.41 eV and the stretched side −3.54, and neither counts as a result.", "The integral of the spin density's size, which is 0.50 μB per atom, changes by −0.12% when squeezed and by +0.12% when stretched, so d ln m/d ln V is 0.06.", "In this method a strain lowers the structure's energy, so it is mechanically unstable, and these results are for it with its symmetry kept.", "The remaining notes are on the crystal's structure and ground state.", "Another structure of this formula, one from Alexandria in space group I4_1/a, lies 21 meV per atom below the crystal."]}, "run_times": {"this_property": ["r²SCAN+U relaxation in a fixed cell, 5 runs (12 atoms, 245 k-points, spin-polarised): from 12 s (1 step) to 31 s (3 steps) on 16 vCPUs (Intel Xeon), summing to 1.7 min.", "r²SCAN+U single point with band energies, 3 runs (12 atoms, 245 k-points, bands at 57 k-points, spin-polarised): 9 to 20 s each on 16 vCPUs, summing to 48 s.", "Together these used 40 vCPU-minutes."]}}